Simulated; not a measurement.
{"formula": "Cu2NiO4", "space_group": "C2/m", "property": "band gap and magnetic moments under pressure", "method": {"name": "r²SCAN+U (U = 2.4 eV on Ni), from cells of slightly less and more volume with the shape and atoms relaxed, at 0 K", "program": "dft", "known_error": "In our tests of r²SCAN on nine mostly stiff crystals without moments, the gap's dE/d ln V was on average 1.0 eV from the measured one and its dE/dP 7 meV per GPa, though a soft crystal's error per GPa can be many times that, and those tests say nothing of a magnet's slopes."}, "notes": ["The remaining notes are on the crystal's structure and ground state.", "r²SCAN binds monovalent Cu in oxides too weakly against divalent Cu and the metal, by about 0.1 eV for each Cu atom in our test against measurement. So it makes Cu₂O unstable against CuO and Cu, though the real one is stable.", "In our tests on oxides of divalent Mn or Ni, the gap in r²SCAN with a U was mostly too narrow, by up to 1.8 eV.", "r²SCAN+U can choose the wrong magnetic order, or give one to a crystal that really has none.", "With a U, an order of the d orbitals can distort a crystal far more than it really does."], "caution": "Some of these results are doubtful; see the notes after them.", "values": {"gap_slope_with_pressure_meV_per_GPa": -47.0, "gap_slope_with_log_volume_eV": 3.59, "least_direct_gap_slope_with_log_volume_eV": 3.93, "log_moment_slope_with_log_volume": 0.08, "hydrostatic_bulk_modulus_GPa": 76.4}, "structure": {"cell": {"a": 11.496, "b": 5.357, "c": 5.414, "beta": 114.32}, "sites": [["Cu", "2a", 0, 0, 0], ["Cu", "2c", 0, 0, 0.5], ["Cu", "4e", 0.25, 0.25, 0], ["Ni", "4i", 0.3763, 0, 0.608], ["O", "4i", 0.2475, 0, 0.2261], ["O", "4i", 0.2575, 0, 0.7773], ["O", "8j", 0.0006, 0.2315, 0.7498]], "relaxed_in": "r²SCAN+U (U = 2.4 eV on Ni)", "starting_structure": "a calculated one from the Alexandria database"}, "ground_state": {"method": "r²SCAN+U", "program": "dft", "energy_above_hull_meV_per_atom": 98, "band_gap_eV": 0.42, "magnetic_order": "antiferromagnetic"}, "notes_on_the_results": {"notes": ["With 2% less and more volume (steps of 0.02 in ln V), and the shape and atoms relaxed, in the same magnetic order, the pressure changes by +1.66 and −1.40 GPa, which is a bulk modulus of 76.4 GPa. Each 1% of volume changes a by 0.64%, b by 0.12% and c by 0.18%, and the angles too.", "The r²SCAN+U gap changes by −76 meV when squeezed and by +68 meV when stretched, so dE/d ln V is 3.59 eV and dE/dP is −47.0 meV per GPa.", "The least direct gap changes by −80 meV when squeezed and by +78 meV when stretched, so its dE/d ln V is 3.93 eV and its dE/dP is −51.5 meV per GPa.", "The integral of the spin density's size, which is 0.30 μB per atom, changes by −0.13% when squeezed and by +0.17% when stretched, so d ln m/d ln V is 0.08.", "In this method a strain lowers the structure's energy, so it is mechanically unstable, and these results are for it with its symmetry kept.", "The remaining notes are on the crystal's structure and ground state.", "The crystal's relaxation began in space group I4_1/amd with 14 atoms in the primitive cell, and didn't keep that symmetry.", "Another structure of this formula, one from the Materials Project in space group C2/c, lies 22 meV per atom below the crystal."]}, "run_times": {"this_property": ["r²SCAN+U relaxation in a fixed cell, 9 runs (28 atoms, 144 k-points, spin-polarised): from 65 s (2 steps) to 2.4 min (6 steps) on 16 vCPUs (AMD EPYC), summing to 15 min.", "r²SCAN+U single point with band energies, 3 runs (28 atoms, 144 k-points, spin-polarised): from 36 s to 54 s (both of those: bands at 51 k-points) on 16 vCPUs (AMD EPYC), summing to 2.4 min.", "Together these used 4.6 vCPU-hours."]}}